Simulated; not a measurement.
{"formula": "PrNiO3", "space_group": "Pnma", "property": "Bader charges", "method": {"name": "r²SCAN+U (U = 2.4 eV on Ni), with Bader's analysis of the density", "program": "our DFT code", "known_error": "In our tests on ten compounds of lanthanides with 4f in the core, our DFT code's charge on the lanthanide was 0.03 to 0.08 e higher than VASP's, and no other element's differed by more."}, "notes": ["A Bader charge is not an oxidation state: in a salt it's usually smaller, and in an alloy it also counts how the atoms share the space.", "Our own script averages the atoms' charges, and gives any maximum of the density on a bond between two like atoms of a non-metal or metalloid to those atoms.", "Electrons between the atoms, as in an electride, count as an atom's unless the density has a maximum there.", "The remaining notes are on the crystal's structure and ground state.", "Pr is calculated as trivalent, with its 4f electrons held in the core, so their moment and levels are left out. Its PAW file is pslibrary's, regenerated with an added f projector that was set by agreement with VASP.", "r²SCAN+U can choose the wrong magnetic order, or give one to a crystal that really has none."], "caution": "The crystal's structure or ground state is in some doubt; see the notes after the results.", "structure": {"cell": {"a": 5.386, "b": 7.661, "c": 5.454}, "sites": [["Pr", "4c", 0.0267, 0.25, 0.494], ["Ni", "4a", 0, 0, 0], ["O", "4c", 0.4946, 0.25, 0.5675], ["O", "8d", 0.2261, 0.537, 0.727]], "relaxed_in": "r²SCAN+U (U = 2.4 eV on Ni)", "starting_structure": "a measured one from the Crystallography Open Database"}, "values": {"mean_charges_e": {"Pr": 2.23, "Ni": 1.44, "O": -1.22}, "mean_basin_volumes_Å3": {"Pr": 15.9, "Ni": 7.2, "O": 11.0}}, "ground_state": {"method": "r²SCAN+U", "program": "our DFT code", "energy_above_hull_meV_per_atom": 0, "magnetic_order_without_4f_moments": "ferromagnetic"}, "notes_on_the_results": {"notes": ["The remaining notes are on the crystal's structure and ground state.", "The crystal comes out as a metal with its U, which suits insulators: a U favours moments, and an order of charges or orbitals that would open a gap can be missed."]}, "run_times": {"this_property": ["Our DFT code, r²SCAN+U single point with Bader charges (20 atoms, 392 k-points, spin-polarised): 64 s on 16 vCPUs (AMD EPYC)."]}}